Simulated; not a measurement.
{"material": "amorphous Al₅₄Hf₂₆Si₁₂Y₈ oxide", "nominal_atomic_percent": {"Al": 20.07, "Hf": 9.67, "O": 62.83, "Si": 4.46, "Y": 2.97}, "how_its_cells_were_made": "The learned potential PET-MAD-S 1.6 cooled 6 melts of about 100 atoms (starting temperature 3700 to 4500 K) at 81 to 99 K/ps, with its pressure corrected to DFT's, to 45% of their starting temperature, and then to 300 K in a few ps. VASP, in r²SCAN+rVV10 without spin, then relaxed each glass's atoms and volume at 0 K. Springs kept the hot anions from pairing. So fast a quench leaves more disorder than a real glass has, and the composition may really crystallise or unmix.", "cells": 6, "density": {"method": "The volume that VASP's r²SCAN+rVV10 gave after the learned potential's quench.", "known_error": "It was 4% from the measured density (root mean square) in 45 oxide glasses and dense films.", "g_per_cm3": 5.26}, "thermal_conductivity": {"method": "Calculated by the harmonic theory of Allen and Feldman, in r²SCAN+rVV10 without spin, by our plane-wave PAW DFT code. That relaxed each cell's atoms again at its volume, to 0.003 eV/Å, and found its force constants by perturbation theory, at 500 eV and Γ. They were interpolated to 4×4×4 wavevectors, with the long-ranged forces of the Born charges. A mode's diffusivity sums its couplings to the others by the heat flux, and we gave that sum's delta function a Gaussian's standard deviation of 1.3 to 1.5 meV, which is four spacings of the lower half of the modes. The modes have Bose–Einstein statistics, and the structure is frozen at every temperature. Anharmonicity, the long free paths of sound waves, any electrons' heat and a film's interfaces are left out.", "known_error": "It usually reads low, and it failed its check on films. For about 55 bulk oxide glasses at room temperature, it gave a median 0.8 of the measured value, and 0.65 to 1.1 for eight in ten. About a quarter of those were measured as diffusivities, which we multiplied by our own heat capacities. For 19 oxide and nitride films the median was 0.8 too, but that range was 0.5 to 1.6, and it predicted the changes between one laboratory's films no better than assuming none. In–Zn and In–Ga–Zn oxides read 0.45 to 0.75, and no oxide of Hf or Zr could be checked. Other temperatures are nearly unchecked, and the cold values can be much lower still, as Si₃N₄'s was at 100 K.", "numerical_tests": "In tests on three to fourteen oxide cells each, other k-points, a higher cutoff or HSE06 moved the value at 300 K by under 2%. Twice the atoms moved Al₂O₃'s by 2%, and SiO₂'s by −1 ± 8%. VASP's force constants, with our own sum, agreed within 3% in two cells.", "at_300_k_w_per_m_k": 0.944, "its_standard_error_over_the_cells": 0.02, "by_cell_at_300_k_w_per_m_k": {"1": 0.957, "2": 0.887, "3": 0.95, "4": 0.889, "5": 1.03, "6": 0.949}, "thermal_diffusivity_at_300_k_mm2_per_s": 0.388, "by_temperature_w_per_m_k": {"100 K": 0.395, "150 K": 0.591, "200 K": 0.744, "250 K": 0.859, "300 K": 0.944, "400 K": 1.05, "500 K": 1.12, "600 K": 1.16}}, "minimum_thermal_conductivity": {"method": "Cahill and Pohl's formula, for comparison, with the speeds of sound from Voigt's averages of VASP's r²SCAN+rVV10 elastic constants. For those a learned potential proposed how the ions follow a strain.", "known_error": "For about 75 oxides and nitrides, the value at 300 K was a median 1.0 times the measured one, and 0.7 to 1.6 for eight in ten. Such cells' Young's moduli average about a fifth under the measured ones, so the speeds are probably a tenth low.", "longitudinal_and_transverse_speeds_km_per_s": [6.02, 3.21], "at_300_k_w_per_m_k": 1.1, "at_high_temperature_w_per_m_k": 1.4}, "thermodynamics": {"method": "Our harmonic sums over the same r²SCAN+rVV10 modes of our DFT code, at constant volume.", "known_error": "They weren't checked against measurements. They leave out anharmonicity, expansion, the glass transition and the configurational entropy.", "heat_capacity_j_per_g_k": {"100 K": 0.16, "150 K": 0.259, "200 K": 0.343, "250 K": 0.411, "300 K": 0.463, "400 K": 0.535, "500 K": 0.578, "600 K": 0.605}, "vibrational_entropy_at_300_k_j_per_k_and_mole_of_atoms": 15.8, "zero_point_energy_mev_per_atom": 83.6}, "vibrations": {"method": "Our sums over the same harmonic r²SCAN+rVV10 modes and Allen–Feldman diffusivities of our DFT code, with the cells pooled. A participation ratio is 1 where all atoms share a mode's energy equally.", "known_error": "They weren't checked against measurements. In four cells of various glasses, VASP's wavenumbers agreed within about 5 cm⁻¹ (root mean square). So small a cell describes the lowest band poorly, and overstates a localised mode's participation ratio.", "columns": ["per cent of the modes", "their mean diffusivity in mm²/s", "per cent of the conductivity at 300 K", "their mean participation ratio at Γ", "per cent of the infrared intensity at Γ, by the Born charges of every cell"], "by_wavenumber_per_cm": {"0 to 100": [5.7, 0.67, 14.3, 0.17, 0.7], "100 to 200": [13.5, 0.427, 21.0, 0.3, 3.8], "200 to 300": [14.1, 0.407, 19.4, 0.44, 7.5], "300 to 400": [14.2, 0.384, 16.5, 0.44, 11.9], "400 to 500": [12.9, 0.345, 11.6, 0.41, 14.6], "500 to 600": [11.8, 0.315, 8.2, 0.36, 18.8], "600 to 700": [9.0, 0.284, 4.6, 0.3, 13.2], "700 to 800": [7.5, 0.248, 2.7, 0.23, 11.3], "800 to 900": [5.4, 0.206, 1.3, 0.15, 7.8], "900 to 1000": [4.0, 0.139, 0.5, 0.08, 6.4], "1000 to 1100": [1.5, 0.118, 0.1, 0.04, 3.1], "1100 to 1200": [0.2, 0.057, 0.0, 0.02, 0.7], "1200 to 1300": [0.1, 0.036, 0.0, 0.02, 0.2]}}, "dielectric_response": {"method": "Perturbation theory in r²SCAN+rVV10 by our DFT code, on a shifted 2×2×2 mesh, with the ions' part from the harmonic modes at Γ. One soft mode can dominate that part in a cell, so these are medians over every cell.", "known_error": "These weren't themselves checked against measurements. In 356 oxide cells both constants were a median 2% above those of a method in VASP, whose static constant erred by about 25% against measured oxides. That one was 1.6 to 1.8 times too high for five of nine films with much La or Zr, and only 0.4 to 0.6 of the four highest measured constants, those of Nb₂O₅, SrTa₂O₆, LaLuO₃ and a bismuth borate.", "electronic_dielectric_constant": 3.32, "static_dielectric_constant": 13.4, "mean_born_charges_e": {"Al": 2.9, "Hf": 4.62, "O": -2.05, "Si": 3.33, "Y": 3.77}}, "run_times": ["r²SCAN+rVV10 relaxation, perturbation theory with a field and Allen–Feldman sums in our DFT code, 6 runs (97 to 102 atoms): 447 to 567 s each on 16 vCPUs (AMD EPYC)."]}